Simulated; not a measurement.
{"formula": "Mg2Ag3Au4", "space_group": "C2/m", "property": "optical response and colour of a metal", "method": {"name": "r²SCAN", "program": "dft", "known_error": "In our tests on 21 metals, its reflectance near 633 nm missed the measured one by 4 percentage points in the median, but by 19 to 28 in copper, TiN and AuAl₂, and in an earlier test by 38 in VN."}, "notes": ["The spectrum is that of independent particles, without local fields or spin–orbit coupling. The free electrons' damping isn't calculated, but taken as 0.1 eV. The transitions between bands are smeared by 0.1 eV, and their lifetimes, which would smooth peaks and dips, are left out.", "A reflectance is a flat surface's at normal incidence, and the colour is that of its mirror reflection in daylight. They and ε are means over polarisations. The film is free-standing and has that mean ε, and the sunlight is AM1.5G. The sphere is far smaller than the wavelength, and a value for a range is a mean over photon energy.", "r²SCAN puts the filled d bands of Ag and Au too high, so any transitions from them begin too low, in a true metal by some tenths of an eV.", "The lowest plasmon is taken as the first energy at which ε₁ rises through zero with an ε₂ under 2, or under 5 if that zero is sharp."], "structure": {"cell": {"a": 9.053, "b": 4.103, "c": 8.749, "beta": 106.52}, "sites": [["Mg", "4i", 0.3298, 0, 0.7795], ["Ag", "2a", 0, 0, 0], ["Ag", "4i", 0.3355, 0, 0.4471], ["Au", "4i", 0.0045, 0, 0.3297], ["Au", "4i", 0.3335, 0, 0.1118]], "relaxed_in": "r²SCAN", "starting_structure": "a calculated one from the Alexandria database"}, "values": {"unscreened_plasma_energy_of_free_electrons_eV": 7.2, "least_unscreened_plasma_energy_over_polarisations_eV": 6.91, "polarisation_of_plasmon_and_onset": "none, as they are those of the mean ε", "lowest_plasmon_eV": null, "interband_onset_eV": null, "reflectance_percent": {"450 nm": 66, "550 nm": 78, "633 nm": 86, "650 nm": 87}, "permittivity_at_633_nm": {"ε1": -17, "ε2": 6.1}, "interband_ε2": {"0.5 eV": 94, "0.75 eV": 77, "1 eV": 35, "1.25 eV": 17, "1.5 eV": 10, "2 eV": 5.3, "3 eV": 4.7, "5 eV": 4.1}, "plasmonic_quality_−ε1/ε2_at_633_nm": 2.8, "colour_CIELAB": {"L*": 91, "a*": 2, "b*": 10, "C*": 10}, "sunlight_absorbed_by_an_opaque_piece_percent": 17, "daylight_through_a_10_nm_film_percent": 42, "width_of_hyperbolic_range_eV": 0.0, "absorption_of_a_small_sphere_in_water_um2_per_um3": {"400 to 700 nm": 27, "700 to 1350 nm": 1.4}, "mean_interband_ε2_from_800_to_2500_nm": 43}, "ground_state": {"method": "r²SCAN", "program": "dft", "energy_above_hull_meV_per_atom": 14, "magnetic_order": "none"}, "notes_on_the_results": {"notes": ["The free electrons' plasma energy is 7.20 eV (7.6 at 17° from a, 7.1 at 34° from c and 6.9 along b). The mean ε₁ first rises through zero at 7.11 eV, but with an ε₂ of 2.6 that is too damped to count as a plasmon. With such a loss a zero counts only if its width is under a fifth of its energy, and this one's width is more than that energy. The mean ε has no plasmon up to 22 eV.", "The mean ε₂ of the transitions between bands is already over 1 at 0.3 eV, the lowest energy that is looked at, so no onset is given.", "The absorption of a small sphere of it in water has no strong, clear peak between 0.5 and 5 eV, but rises to 100 μm² per μm³ by 5 eV. The sphere's plasmon needs ε₁ near −3.5 and a small ε₂.", "From 6.96 eV to 7.22 eV, ε₁ is negative for one polarisation and positive for another. But to count as hyperbolic it has to be larger in size than ε₂ in both, and no such range is 0.05 eV wide. Within that stretch it comes nearest at 7.11 eV, where ε is −0.07 + 2.5i at 47° from c and 0.07 + 2.5i along b."]}, "run_times": {"this_property": ["r²SCAN single point with independent-particle optics (9 atoms, 384 k-points, 192-point k-mesh for the optics, 126 bands, k·p interpolation between the k-points): 1.9 min on 4 vCPUs (AMD EPYC)."]}}